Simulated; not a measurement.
{"formula": "EuCuP", "space_group": "P6_3/mmc", "property": "orbital make-up of the electronic states", "method": {"name": "r²SCAN, with Löwdin's projections of the states", "program": "our DFT code", "known_error": "In our tests on 61 crystals, our DFT code and VASP agreed within 0.05 eV on a centre and 1 point on a share nine times in ten, but another choice of orbitals often changes a share by 10 to 60% of itself, and typically moves a centre by 0.1 eV, or by 0.3 for an early metal's d and 0.7 for a metal's p."}, "notes": ["Our DFT code projects the states on free atoms' orbitals, made orthogonal by Löwdin's method, and our own script averages over energy, so counts and shares are approximate.", "A shell's centre is the mean energy of the middle 80% of its filled states, over all its element's atoms, and its marks are the means around their 10% and 90% points. Its count includes its share of the bonds, so a formally empty shell has one too.", "Energies are from the Fermi level, and states are counted down to −12 eV, or −17 for Eu 5d and P 3p. A shell may have gaps between its marks, so its centre is a mean and needn't be a level. Weight in a distant band can pull a mark far out, and the centre too.", "Densities of states are of both spins, and are converged to about 5%, except beside narrow peaks and in dips. Those at the Fermi level are averaged over about 0.1 eV, so beside a steep edge they take in its tail.", "The rest of the states lies in shells that aren't named, such as most elements' outer s, or in no orbital, as between the atoms. Most metals' empty p shells aren't projected on, so their neighbours' counts and shares take in part of that weight.", "The d shell of Eu is wide enough to take in part of the neighbours' states, so its weight in the filled states and at the Fermi level can be too high.", "These states are calculated without spin–orbit coupling, which would split Eu 4f.", "The remaining notes are on the crystal's structure and ground state.", "r²SCAN puts Eu's filled 4f levels too high, which narrows the gap of a compound of divalent Eu or closes it, and its volume can be 5% too small.", "r²SCAN can choose the wrong magnetic order in a metal."], "values": {"filled_shells": {"Eu 5d": {"electrons_per_atom": 1.7, "centre_eV": null, "lower_mark_eV": null, "upper_mark_eV": -0.6}, "Eu 4f": {"electrons_per_atom": 6.8, "centre_eV": -0.33, "lower_mark_eV": -0.5, "upper_mark_eV": -0.2}, "Cu 3d": {"electrons_per_atom": 9.7, "centre_eV": -3.54, "lower_mark_eV": -4.6, "upper_mark_eV": -2.2}, "P 3p": {"electrons_per_atom": 4.0, "centre_eV": -3.39, "lower_mark_eV": -5.5, "upper_mark_eV": -1.4}}, "states_at_the_fermi_level_per_eV_per_atom": 0.42, "mean_states_per_eV_per_atom_in_ranges_from_the_fermi_level": {"−1.5 to 0 eV": 1.71, "−0.3 to 0 eV": 3.11, "0 to 0.3 eV": 0.34, "0 to 1.5 eV": 0.38}, "shares_at_the_fermi_level_percent": {"Eu 4f": 66, "Eu 5d": 19, "P 3p": 8, "Cu 3d": 3, "the rest": 4}, "states_at_the_fermi_level_per_eV_per_atom_of_its_element": {"Eu 5d": 0.24, "Eu 4f": 0.84, "Cu 3d": 0.041, "P 3p": 0.099}}, "structure": {"cell": {"a": 4.032, "c": 8.267}, "sites": [["Eu", "2a", 0, 0, 0], ["Cu", "2c", "1/3", "2/3", 0.25], ["P", "2d", "1/3", "2/3", 0.75]], "relaxed_in": "r²SCAN", "starting_structure": "a calculated one from the Materials Project"}, "ground_state": {"method": "r²SCAN", "program": "our DFT code", "energy_above_hull_meV_per_atom": 0, "magnetic_order": "ferromagnetic"}, "notes_on_the_results": {"notes": ["Part of Eu 5d lies far down, among the s bands, which pull its lower mark down to −10.3 eV, and can pull its centre too, which comes out at −3.72 eV, so neither is given as a value.", "Within 1.5 eV of the Fermi level the density of states, per eV and atom and averaged over about 0.1 eV, is highest (7.83) at −0.35 eV. It stays above half of that from −0.47 to −0.18 eV. Within 1.5 eV of the Fermi level it is lowest (0.15) at −0.70 eV."]}, "run_times": {"this_property": ["Our DFT code, r²SCAN single point with density of states (6 atoms, 500 k-points, 2,888-point k-mesh for the density of states, spin-polarised): 21 s on 16 vCPUs (AMD EPYC)."]}}